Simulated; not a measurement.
{"formula": "Rb2K3NpO6", "space_group": "C2/m", "property": "refractive index and optical absorption", "method": {"name": "r²SCAN by independent particles, moved to HSE06's gap, without excitons, local fields, phonons or spin–orbit coupling", "program": "dft", "known_error": "In our tests on 54 crystals with direct gaps over 1.2 eV, it missed the refractive index measured below the gap by 3% on average, while Abbe numbers were about a quarter too high, and absorption near the edge was often only half the measured."}, "notes": ["The onsets share the error of HSE06's gap. In our three tests on gaps that end in an empty f level, HSE06 without spin–orbit coupling lay 0 to 1.1 eV above the measured optical gap.", "Coordinates of k are in the reciprocal axes of the conventional cell.", "The remaining notes are on the crystal's structure and ground state.", "Where empty 5f levels set the gap, that in r²SCAN can be far narrower than a hybrid functional's, and we haven't tested it against measurement.", "With spin–orbit coupling a gap in r²SCAN is usually too narrow, so it needn't be nearer the real one than the gap without."], "caution": "Some of these results are doubtful; see the notes after them.", "values": {"refractive_index_at_long_wavelengths": 1.78, "electronic_permittivity": 3.18, "refractive_index_at_589_nm": 1.83, "refractive_index_at_589_nm_by_polarisation": {"at 18° from a": 1.82, "along b": 1.82, "at 40° from c": 1.84}, "birefringence_at_long_wavelengths": 0.013, "birefringence_at_589_nm": 0.016, "abbe_number": 23, "onset_of_direct_absorption_at_1_per_μm_eV": 4.34, "onset_above_band_gap_eV": 1.01, "onset_of_direct_absorption_at_10_per_μm_eV": 4.47, "direct_absorption_at_589_nm_per_μm": 0, "efficiency_of_an_ideal_solar_cell_0.5_μm_thick_by_direct_absorption_percent": 0.3}, "structure": {"cell": {"a": 6.753, "b": 11.579, "c": 6.363, "beta": 111.69}, "sites": [["Rb", "4g", 0, 0.1667, 0], ["K", "2c", 0, 0, 0.5], ["K", "4h", 0, 0.3373, 0.5], ["Np", "2b", 0, 0.5, 0], ["O", "4i", 0.3214, 0, 0.1934], ["O", "8j", 0.1907, 0.3762, 0.2054]], "relaxed_in": "r²SCAN", "starting_structure": "a calculated one from the Alexandria database"}, "ground_state": {"method": "r²SCAN", "program": "dft", "energy_above_hull_meV_per_atom": 11, "magnetic_order": "none"}, "notes_on_the_results": {"notes": ["Every transition is moved up by 1.74 eV, which makes the least direct gap 3.35 eV, as in HSE06. That is also its band gap, to within 0.02 eV.", "The transition across r²SCAN's least direct gap, at the zone-boundary point k = (0, 0, 0.5), is forbidden or nearly so: its Kane energy 2|p|²/m is under 0.01 eV. No transition at that point up to 3.0 eV higher has a mean Kane energy of 1 eV.", "Direct absorption that is under 1 per μm, but can still matter in a thick piece, begins at the least direct gap of 3.35 eV.", "The polarisations' onsets lie close together: their spread, from where one reaches 1 per μm to where all do, is 0.04 eV.", "Up to 10 eV, the mean ε₂, smoothed by 0.1 eV, has 5 peaks, of which the lowest in energy and the most prominent are 6.1 at 4.7 eV, 4.3 at 7.0 eV, 5.0 at 7.4 eV and 5.1 at 8.4 eV.", "The shift exceeds the gap that it corrects, so the strength of the absorption near the edge is uncertain. With an empty 5f shell, the real absorption can begin far under HSE06's gap. UO₃'s begins about 1 eV under it (Wei et al., Chem. Sci. 16, 6744, 2025), and uranyl salts absorb from 2.5 eV (Skrodzki et al., Sci. Rep. 8, 11629, 2018), though our HSE06 gives UO₂F₂ a gap of 5.0 eV. If p, d or f levels of Np form a band edge, spin–orbit coupling mixes them, which can brighten a weak or forbidden transition, though not one that parity forbids. r²SCAN misplaces the f levels of Np, so the transitions from or to them are unreliable.", "Spin–orbit coupling, which is left out, narrows the least direct gap by 0.40 eV, and may move the onsets by as much. A solar cell's efficiency could be far from this one."]}, "run_times": {"this_property": ["HSE06 single point with band energies (12 atoms, 36 k-points, bands at 3 k-points): 57 s on 16 vCPUs (Intel Xeon).", "r²SCAN single point with independent-particle optics, 2 runs (12 atoms, 80 k-points): 21 s (1 k-point for the optics, 32 empty bands) and 13 min (58 empty bands, k·p interpolation between the k-points) on 4 vCPUs (Intel Xeon).", "Together these used 68 vCPU-minutes."]}}